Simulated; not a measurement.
{"formula": "Mg2Pd8Bi", "space_group": "C2/m", "property": "plasma frequency and Fermi velocity", "method": {"name": "r²SCAN", "program": "The DFT code and BoltzTraP2 26.3.1", "known_error": "In our tests on 28 metals, its plasma frequencies missed the measured ones by 13% in the median and were mostly too high, most of all in the magnets Fe and FeSn, at 1.7 and 2.6 times the measured."}, "notes": ["BoltzTraP2 interpolated the bands from 2646 irreducible k-points. The sums over the Fermi surface are at 300 K, without spin–orbit coupling. The plasma frequency is Drude's, unscreened. All electrons are taken to have one mean free path λ, which isn't calculated. Correlations that make electrons heavier are left out."], "structure": {"cell": {"a": 14.257, "b": 4.103, "c": 6.229, "beta": 104.86}, "sites": [["Mg", "4i", 0.279, 0, 0.3466], ["Pd", "4i", 0.0961, 0, 0.4636], ["Pd", "4i", 0.1805, 0, 0.916], ["Pd", "4i", 0.3503, 0, 0.7937], ["Pd", "4i", 0.4576, 0, 0.2754], ["Bi", "2a", 0, 0, 0]], "relaxed_in": "r²SCAN", "starting_structure": "a calculated one from the Alexandria database"}, "values": {"plasma_frequency_eV": 3.91, "rms_fermi_velocity_1e5_m_per_s": 5.18, "resistivity_times_mean_free_path_1e-16_ohm_m2": 18.0, "lowest_plasma_frequency_eV": 3.19, "highest_plasma_frequency_eV": 4.63, "resistivity_times_mean_free_path_along_best_axis_1e-16_ohm_m2": 13.1, "resistivity_times_mean_free_path_along_worst_axis_1e-16_ohm_m2": 24.1}, "ground_state": {"method": "r²SCAN", "program": "dft", "energy_above_hull_meV_per_atom": 26, "magnetic_order": "none"}, "notes_on_the_results": {"notes": ["The plasma frequency is 4.63 eV at 12° from c, 3.76 at 12° from the normal to the bc plane and 3.19 along b, with a root mean square of 3.91. On their own k-mesh, these sums have 0.35 states per eV and atom at the Fermi level.", "The resistivity times λ is 13.1 × 10⁻¹⁶ Ω m² at 5° from c, 20.5 at 5° from the normal to the bc plane and 24.1 along b, with a harmonic mean of 18.0."]}, "run_times": {"this_property": ["r²SCAN single point with band energies, 10 runs (11 atoms, 280 k-points): from 14 s (bands at 128 k-points) to 35 s (bands at 882 k-points) on 16 vCPUs (AMD EPYC), summing to 4.2 min.", "BoltzTraP2, band interpolation and Boltzmann transport, 4 runs (11 atoms, 7 bands): from 6 s (128 irreducible k-points) to 35 s (2,646 irreducible k-points) on 4 vCPUs (AMD EPYC), summing to 57 s.", "Together these used 70 vCPU-minutes."]}}